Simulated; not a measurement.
{"formula": "BiS2", "space_group": "C2/m", "property": "band gap", "method": {"name": "HSE06, without phonons or spin–orbit coupling, but for the values that name the coupling", "program": "dft", "known_error": "In our tests on 56 compounds of Tl, Pb or Bi, HSE06 without spin–orbit coupling missed the measured gap by 0.5 eV on average, and was usually too wide."}, "notes": ["HSE06's band edges were sought on its k-mesh, at points where the ground state's bands lie at or near their edges, and where its own levels pointed to a narrower gap. So a place that symmetry doesn't fix is usually taken from those bands, and is only rough.", "The change that spin–orbit coupling makes to the gap is from HSE06 made self-consistent with it.", "In our tests on 16 gaps under 4 eV, HSE06 with the coupling was 0.2 eV narrower than measured on average, and it can be 1 eV narrower in an ionic crystal.", "Coordinates of k are in the reciprocal axes of the conventional cell.", "The remaining notes are on the crystal's structure and ground state.", "A crystal with this formula and space group has been made, but this one began from another, predicted structure, and needn't have the same arrangement of atoms."], "caution": "The crystal's structure or ground state is in some doubt; see the notes after the results.", "structure": {"cell": {"a": 14.992, "b": 4.052, "c": 5.616, "beta": 110.62}, "sites": [["Bi", "4i", 0.1539, 0, 0.0991], ["S", "4i", 0.2122, 0, 0.7136], ["S", "4i", 0.4789, 0, 0.1613]], "relaxed_in": "r²SCAN+rVV10", "starting_structure": "a calculated one from the Alexandria database"}, "values": {"band_gap_eV": 1.75, "gap_type": "indirect", "valence_top_at": "near k = (1.02, 0.19, −0.32)", "conduction_bottom_at": "zone-boundary point k = (1, 0, 0)", "least_direct_gap_eV": 2.1, "least_direct_gap_at": "near k = (1, 0.36, −0.5)", "band_gap_with_spin_orbit_eV": 1.47, "least_direct_gap_with_spin_orbit_eV": 1.62}, "measured": ["Measured on BiS2 (monoclinic high-pressure phase, C2/m): band gap 1.1 eV (powder, UV-Vis-NIR spectroscopy)."], "ground_state": {"method": "r²SCAN+rVV10", "program": "dft", "energy_above_hull_meV_per_atom": 48, "band_gap_eV": 1.33, "band_gap_with_spin_orbit_eV": 1.08, "magnetic_order": "none"}, "notes_on_the_results": {"notes": ["The remaining notes are on the crystal's structure and ground state.", "Another structure of this formula, one from the Materials Project in space group C2/m too but with its atoms arranged differently, lies 36 meV per atom below the crystal."]}, "run_times": {"this_property": ["HSE06 single point with band energies, 2 runs (6 atoms): 10 s (36 k-points, bands at 4 k-points) and 35 s (135 k-points, bands at 9 k-points) on 16 vCPUs.", "HSE06+SOC single point with band energies (6 atoms, 36 k-points, bands at 4 k-points): 55 s on 16 vCPUs (AMD EPYC).", "Together these used 27 vCPU-minutes."]}}